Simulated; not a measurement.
{"formula": "Sr2Au4GeSb3", "space_group": "P-4m2", "property": "Mössbauer parameters", "of": {"nucleus": "121Sb"}, "method": {"name": "r²SCAN+rVV10", "program": "dft", "known_error": "In our tests its isomer shifts missed 16 measured ones by 0.5 mm/s on average, and its quadrupole couplings missed 83 measured ones of various elements, three of them Sb's, by 10% in the median."}, "notes": ["The parameters are for atoms at rest. Velocities are for the γ ray of 37.13 keV. The coupling is eQVzz, for the ground level's tabulated quadrupole moment Q of −543 mb (Stone, IAEA, INDC(NDS)-0833, 2021). A site's number counts its element's sites in the structure's order.", "The isomer shift is against InSb, from the density at the nucleus by a straight line that is fitted to the measured shifts of 16 sites. In our tests that line put InSb itself at +0.47 mm/s, and not at zero. How well it ranks similar crystals hasn't been tested.", "Spin–orbit coupling is left out, which can move the gradients at and beside Au and Sb. In our tests it moved some heavy elements' by next to nothing, and Bi's in Bi₂Se₃ by over half."], "caution": "Some of these results are doubtful; see the notes after them.", "values": {"sites": {"Sb1": {"isomer_shift_mm_per_s": -1.03, "quadrupole_coupling_mm_per_s": 7.02, "Vzz_1e21_V_per_m2": -16.0, "asymmetry": 0, "Vzz_axis": "along c"}, "Sb2": {"isomer_shift_mm_per_s": 0.89, "quadrupole_coupling_mm_per_s": -0.59, "Vzz_1e21_V_per_m2": 1.35, "asymmetry": 0.33, "Vzz_axis": "along c (towards a neighbouring Au)"}}, "mean_isomer_shift_mm_per_s": 0.25}, "structure": {"cell": {"a": 4.643, "c": 11.304}, "sites": [["Sr", "2g", 0, 0.5, 0.2459], ["Au", "1a", 0, 0, 0], ["Au", "1b", 0.5, 0.5, 0], ["Au", "2g", 0, 0.5, 0.6295], ["Ge", "1c", 0.5, 0.5, 0.5], ["Sb", "1d", 0, 0, 0.5], ["Sb", "2g", 0, 0.5, 0.8645]], "relaxed_in": "r²SCAN+rVV10", "starting_structure": "a calculated one from the Alexandria database"}, "ground_state": {"method": "r²SCAN+rVV10", "program": "dft", "energy_above_hull_meV_per_atom": 63, "magnetic_order": "none"}, "notes_on_the_results": {"notes": ["At Sb2, a coarser mesh of k-points changes the quadrupole coupling by 0.04 mm/s.", "By Löwdin's projections, Sb1's valence shell holds 1.69 s and 3.49 p electrons, of which the p orbital along the axis of Vzz holds 1.31 electrons, and the two across it 1.09 each on average; Sb2's valence shell holds 1.60 s and 3.81 p electrons, of which the p orbital along the axis of Vzz holds 1.26 electrons, and the two across it 1.28 each on average. These counts move charge from anions to cations, so they compare only between sites with like neighbours, and to about 0.03 electron. In our tests such counts followed large changes of a gradient, but not always those of about 10%. In a few test crystals an s electron was worth about −19 mm/s of shift, and a p electron +1."]}, "run_times": {"this_property": ["r²SCAN+rVV10 single point with electric field gradients, 2 runs (10 atoms): 19 s (768 k-points) and 40 s (1,620 k-points) on 16 vCPUs (AMD EPYC).", "r²SCAN+rVV10 single point (10 atoms, 384 k-points): 53 s on 4 vCPUs (AMD EPYC).", "Together these used 19 vCPU-minutes."]}}